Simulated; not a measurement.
{"formula": "Sr2TiO4", "space_group": "I4/mmm", "property": "band gap under pressure", "method": {"name": "r²SCAN, from cells of slightly less and more volume with the shape and atoms relaxed, at 0 K", "program": "dft", "known_error": "In our tests of r²SCAN on nine mostly stiff crystals without moments, the gap's dE/d ln V was on average 1.0 eV from the measured one and its dE/dP 7 meV per GPa, though a soft crystal's error per GPa can be many times that."}, "notes": ["The remaining notes are on the crystal's structure and ground state.", "The gap in r²SCAN is typically 20 to 30% too narrow, by our tests."], "caution": "Some of these results are doubtful; see the notes after them.", "values": {"gap_slope_with_pressure_meV_per_GPa": 13.6, "gap_slope_with_log_volume_eV": -1.89, "least_direct_gap_slope_with_log_volume_eV": -0.9, "hydrostatic_bulk_modulus_GPa": 139}, "structure": {"cell": {"a": 3.889, "c": 12.586}, "sites": [["Sr", "4e", 0, 0, 0.3547], ["Ti", "2a", 0, 0, 0], ["O", "4c", 0, 0.5, 0], ["O", "4e", 0, 0, 0.1578]], "relaxed_in": "r²SCAN", "starting_structure": "a measured one from the Crystallography Open Database"}, "ground_state": {"method": "r²SCAN", "program": "dft", "energy_above_hull_meV_per_atom": 0, "band_gap_eV": 2.43, "magnetic_order": "none"}, "notes_on_the_results": {"notes": ["With 2% less and more volume (steps of 0.02 in ln V), and the shape and atoms relaxed, the pressure changes by +2.92 and −2.64 GPa, which is a bulk modulus of 139 GPa. Each 1% of volume changes a by 0.33% and c by 0.34%.", "The r²SCAN gap changes by +38 meV when squeezed and by −37 meV when stretched, so dE/d ln V is −1.89 eV and dE/dP is 13.6 meV per GPa.", "The least direct gap changes by +18 meV when squeezed and by −18 meV when stretched, so its dE/d ln V is −0.90 eV and its dE/dP is 6.5 meV per GPa.", "A slope of under 1 eV in the volume is within the method's error, so even its sign is unsure.", "The remaining notes are on the crystal's structure and ground state.", "Learned potentials relaxed some other structures of this formula and put them higher, and DFT didn't calculate them, so one may still be lower."]}, "run_times": {"this_property": ["r²SCAN relaxation in a fixed cell, 5 runs (7 atoms, 400 k-points): from 14 s (3 steps) to 22 s (5 steps) on 4 vCPUs (AMD EPYC), summing to 99 s.", "r²SCAN single point with band energies, 3 runs (7 atoms, 100 k-points, bands at 49 k-points): 3 s each on 4 vCPUs (AMD EPYC), summing to 9 s.", "Together these used 7.2 vCPU-minutes."]}}